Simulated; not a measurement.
{"formula": "BaYCuS3", "space_group": "Cmcm", "property": "vacancy", "of": {"defect": "Ba vacancy", "charge": 0}, "method": {"name": "r²SCAN supercell, relaxed in a fixed cell", "program": "dft", "known_error": "In 25 pure metals the vacancy's energy was 0.3 eV from the measured one on average and up to 1.1 eV off, and five vacancies other than O's in compounds with a gap were 0.2 to 1.1 eV too low; no alloy or metallic compound was checked, and of magnetic compounds only two oxides, whose O vacancies were 0.3 and 0.9 eV too high."}, "notes": ["It is in a supercell of 60 atoms that repeats every 10.2 Å.", "In the compound the chemical potential of Ba is at most its element's, and wherever it is lower, the vacancy costs less by as much.", "This functional tends to spread holes that may really be localised, with a distortion and a deep level, and no starting structure was made to localise a single one.", "Only the neutral defect was calculated, though in a crystal with a gap a charged one may cost less.", "The remaining notes are on the crystal's structure and ground state.", "r²SCAN puts Cu's and Ag's filled d levels too high, so such a compound's gap is typically 0.6 to 1.1 eV too narrow, and can close."], "caution": "Some of these results are doubtful; see the notes after them.", "structure": {"cell": {"a": 4.012, "b": 13.524, "c": 10.242}, "sites": [["Ba", "4c", 0, 0.256, 0.25], ["Y", "4a", 0, 0, 0], ["Cu", "4c", 0, 0.5322, 0.25], ["S", "4c", 0, 0.9347, 0.25], ["S", "8f", 0, 0.3687, 0.5644]], "relaxed_in": "r²SCAN", "starting_structure": "a calculated one from the Materials Project"}, "values": {"formation_energy_with_its_atom_put_in_its_element_eV": 6.04, "the_same_with_no_atom_moved_eV": 6.53, "element_as": "bcc Ba (space group Im-3m)", "change_of_net_moment_muB": 0.0}, "ground_state": {"method": "r²SCAN", "program": "dft", "energy_above_hull_meV_per_atom": 0, "magnetic_order": "none"}, "notes_on_the_results": {"notes": ["Relaxing moves the nearest atoms: 8 S by 0.07 Å outwards on average; 3 Cu by under 0.01 Å on average.", "The crystal's gap in r²SCAN is 1.41 eV, and the vacancy leaves 2.0 holes in the valence band or near it. Electrons or holes crowd the band of so small a cell, and an estimate of that, 0.32 eV, has been taken off the energy. Even so, the vacancy's energy can lie 0.5 eV from a lone one's.", "A learned potential (PET-OMat) gave DFT its first guess, and found no other low minimum by pushing the atoms around this vacancy. Four further starting structures for DFT had a new bond between two of the vacancy's anions. Those gave no clearly lower form."]}, "run_times": {"this_property": ["The learned potential PET-OMat, relaxations of a supercell with a vacancy (59 atoms, 1 defect position): 38 s on 16 vCPUs (AMD EPYC).", "r²SCAN relaxation in a fixed cell, 6 runs (6 k-points): from 23 s (60 atoms, 5 steps) to 59 s (59 atoms, 9 steps) on 16 vCPUs (AMD EPYC), summing to 3.9 min.", "r²SCAN single point, 11 runs (59 atoms): from 26 s (16 k-points) to 53 s (6 k-points, spin-polarised) on 16 vCPUs (AMD EPYC), summing to 7.1 min.", "r²SCAN single point (59 atoms, 6 k-points): 45 s on 4 vCPUs (AMD EPYC).", "r²SCAN single point, 2 runs (12 atoms): 8 s (30 k-points) and 20 s (80 k-points) on 4 vCPUs (Intel Xeon).", "Together these used 3.2 vCPU-hours.", "Its runs, timed or not, include those on the perfect crystal, but not any shared ones behind its element's energy."]}}